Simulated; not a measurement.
{"film": "amorphous InGaZnO₄", "defect": "one H in an oxygen vacancy", "series": "Single H atoms in oxygen vacancies in amorphous InGaZnO₄, from site to site", "method": "Plane-wave PAW DFT in our DFT code, at the one k-point (¼, ¼, ¼) and at the film's own fixed lattice. r²SCAN found the structures, with the middle of a smooth cutoff at 330 eV in the searches and then at 540 eV. HSE06, DD-PBE0 and HISS are single points at those structures, at 510 eV. DD-PBE0 has 1/ε∞ = 0.276 of exact exchange, by the film's calculated ε∞, and HISS is a double range-separated hybrid. An even number of electrons was relaxed without spin, and then tested for a lower magnetic state in r²SCAN, but in the hybrids only at saddles with a narrow gap. \"HSE06, relaxed\" is no single point, but has each structure converged again in HSE06. At each charge DFT relaxed starting structures about the site, and for a full shell that stayed there a learned potential proposed more. The lowest form at the site was taken, which needn't be the lowest in the cell. Where hops were searched, it then settled, step by step, into any lower minimum that it reaches with its electrons kept, either over less than 0.2 eV or, if that minimum is no hop away, by a way no higher than its lowest hop. Values are for the settled form unless they say otherwise. Only forms with the H on metal were searched, and a hydroxyl beside trapped electrons may lie lower. Further electrons count as the defect's if a metal within 4.2 Å of the H has a good share of them, so their trap may be a new bond beside it. Some starts at −1 moved metals or an O by 1 to 3 Å to make room for one, and how fast such a form arises is unknown. The learned potential followed up only the first round of those starts, and only where that gave a new or lower form. A formation energy has the Fermi level at the conduction edge, counts O from ½O₂ and H from ½H₂ at rest, and has Kumagai and Oba's correction for a charge's images. A level (q/q′) is the Fermi level at which those charges tie. Levels are counted from the same method's conduction edge in the perfect cell, with its atoms at rest, so a negative one is in the gap and a positive one in the band. That edge is at Γ, from a 2×2×2 mesh. Electrons that spread over more than a quarter of the atoms are the band's, and give no value. Atoms' shares and charges, lengths and harmonic wavenumbers are r²SCAN's. A free energy adds the ideal gas and three modes for each atom that comes or goes, and no other change in the film's vibrations or edges. To see whether the glass itself had relaxed, each full shell's form was undone, with any missing O put back in the best of up to 25 holes. A form one hop away wasn't, and may include such a gain. It's the end of one of the lowest few hops, and others may end lower. In, Ga and Zn count as bonded to O within 2.65, 2.35 and 2.5 Å, and to H within 2.45, 2.2 and 2.25. A bond to O is broken or made if it passes that by 0.15 Å on both sides. Coordinates are in Å from the O, the vacant site, the H or the middle of two H.", "film's_making": "The film is modelled by 8 cubic, periodic and stoichiometric cells of 168 atoms, with no surface and no hydrogen of their own. A learned potential cooled each from a melt, at 10 K/ps from 1,900 to 700 K, at no pressure. r²SCAN relaxed the cells to zero pressure, though a cube keeps a shear stress of about 1 GPa, and aged them: it put a vacancy (neutral, and +2) or a proton at each O, or a hydride beside each metal atom, relaxed, undid that and relaxed again, and kept any form that was over 0.04 eV lower with no O–O or metal–metal bond. A wider search can still find lower ones. A sputtered or ALD film isn't made so, and its structure may differ.", "known_errors": "At 34 sites r²SCAN's search was repeated with twice the effort and another seed. Of their 60 forms, 49 kept their energy within 0.05 eV. Seven came out lower, by up to 0.4 eV (about 30% of r²SCAN's gap), and four higher, by up to 0.75. Forms in five compositions were relaxed again in cells eight times as large, in r²SCAN at the lower cutoff and with no new search. Some bare vacancies then gave their electrons to the band, and fell by 0.4 to 1.5 eV (30% of r²SCAN's gap or more), so the small cell can hold forms that a film wouldn't. They were all three neutral ones whose filled level lay within 0.3 eV of the conduction edge, three of 13 from there to 0.7, and seven of nine at +1 within 0.6, but none of 13 deeper forms. With electrons kept at the defect, 39 levels moved by 0.05 eV (root mean square; 4% of that gap), and 81 formation energies by 0.06, but 20 others, in which more than five atoms move over 0.5 Å, by 0.18 (15%). At the same structures, 16 r²SCAN levels differed in VASP by 0.04 eV, and 40 formation energies by 0.07 (root mean squares; 3 and 5% of the gap). From each method's conduction edge, 29 levels lay on average 0.57 eV higher in r²SCAN than in the RPA with G₀W₀'s edge, and 0.40 higher in HSE06 (19 and 14% of G₀W₀'s gap). DD-PBE0's and HISS's differed from the RPA's by 2 and 5% of it (root mean squares), though their gaps are 17% wider. Those tests were made before starts that rearrange the film were added at −1. With about twice the starts, that form's energy then stayed within 0.05 eV at 11 of 16 sites, fell at two, by up to 0.7 eV (about half of r²SCAN's gap), and rose at three, by up to 0.5. In cells eight times as large, 20 forms with two electrons trapped beside one H were relaxed again too. Five of the nine whose filled level lay over r²SCAN's conduction edge or within 0.3 eV of it gave them to the band, but none of 11 deeper ones. With their electrons kept, their levels moved by 0.05 eV (root mean square; 3% of r²SCAN's gap). ", "lab_check": "We found no measured thermodynamic level or formation energy of this defect in an amorphous film, so those and their trends with composition are unchecked. In crystalline ZnO, r²SCAN makes H on an O site a shallow donor, as is observed. Five of hydrogen's harmonic wavenumbers in crystalline ZnO and In₂O₃ were 5.3% from measured ones in r²SCAN (root mean square, with the stretches' anharmonicity taken out), which just misses our bar of 5%. This defect's two were 8% low and 5% high. HSE06's gap of amorphous InGaZnO₄ is 21% under measured ones, and DD-PBE0's and HISS's are 8 to 9% over.", "cell": {"atoms": "In24 Ga24 Zn24 O96", "side_Å": 12.93, "film's_density_g/cm³": 5.84}, "site": "cell 2, site 148 (In2GaZn), an O that was chosen at random, apart from its cell's others", "that_O_in_the_perfect_film": {"its_metals_(and_how_many_O_each_has)": "Ga at 1.90 Å (5 O), Zn at 2.13 Å (6 O), In at 2.18 Å (6 O), In at 2.25 Å (6 O)", "Bader_charge_e": -1.31, "electron's_potential_energy_over_the_mean_at_O_eV": -0.01, "atoms_within_3.5_Å_xyz": "O 0.00 0.00 0.00; Ga 1.48 0.93 -0.74; Zn -1.92 0.70 -0.59; In -0.86 -1.11 1.67; In 0.26 -1.68 -1.48; O 0.95 0.19 -2.48; O 0.10 -2.72 0.38; O -1.62 -0.89 -2.09; O 2.23 1.35 1.00; O -2.76 -0.30 0.92; O -1.82 2.55 0.28; O 1.09 2.76 -1.07; O 0.52 -0.68 3.21; Zn -0.83 0.54 -3.23; O -1.48 2.15 -2.28"}, "cell's_gap_eV": {"r²SCAN": 1.43, "HSE06": 2.58, "DD-PBE0": 3.53, "HISS": 3.49, "HSE06, relaxed": 2.64}, "calculated_static_permittivity_in_the_correction": 13.1, "charges": [{"charge": "+1", "starting_structures": "28", "hydrogen_is": "H on metal", "hydrogen": [{"nearest_O_Å": 2.501, "its_metals": "Ga at 1.67 Å (4 O), In at 2.17 Å (5 O)", "Bader_charge_e": -0.48}], "from_the_chosen_site_Å": 0.5, "film's_change": {"furthest_move": "O by 1.13 Å", "move_over_0.5_Å": "3 O, 2 Zn and 1 In", "bonds_broken": "1 In–O, 1 Ga–O and 1 Zn–O", "bonds_made": "1 In–O, 2 Ga–O and 2 Zn–O"}, "atoms_within_3.5_Å_xyz": "H 0.00 0.00 0.00; Ga 1.11 1.01 -0.73; In -0.17 -1.62 -1.43; O 0.45 0.22 -2.45; O 1.80 1.52 1.01; O -0.41 -2.52 0.49; In -1.42 -1.11 1.87; O -2.08 -0.77 -1.79; Zn -2.69 0.80 -0.51; O 0.54 2.79 -1.05; O -0.22 0.03 3.02; O 2.85 0.38 -1.37; O -2.16 2.45 0.45; O 1.93 -2.45 -1.06; O -3.20 -0.24 1.06; Zn -1.36 0.63 -3.10", "H's_wavenumbers_cm⁻¹": [1501, 988, 570], "formation_energy_eV": {"r²SCAN": 3.29, "HSE06": 3.4, "DD-PBE0": 3.83, "HISS": 4.07, "HSE06, relaxed": 3.43}, "of_which_the_images'_correction_in_r²SCAN_eV": 0.09, "to_add_for_a_free_energy_eV": {"note": "Those two gases can't be in equilibrium together. In H₂, water sets a far lower potential for O, which wasn't calculated."}}, {"charge": "0", "starting_structures": "12, of which 8 gave electrons to the conduction band", "hydrogen_is": "H on metal", "hydrogen": [{"nearest_O_Å": 2.488, "its_metals": "Ga at 1.64 Å (4 O), In at 2.07 Å (5 O)", "Bader_charge_e": -0.48}], "trapped_electrons": {"of_the_highest_filled_level": "In with 4 O has 29% (and gains 0.51 e), Zn with 4 O has 6% (and gains 0.10 e)", "closest_of_those_metals": "In–Zn at 2.95 Å, against 3.08 in the perfect film"}, "from_the_chosen_site_Å": 0.7, "film's_change": {"furthest_move": "O by 0.62 Å", "move_over_0.5_Å": "1 O and 1 Zn", "bonds_made": "1 Ga–O and 1 Zn–O"}, "trapped_electrons'_Kohn–Sham_level_eV": {"r²SCAN": -0.07, "HSE06": -0.63, "DD-PBE0": -1.48, "HISS": -1.17}, "formation_energy_eV": {"r²SCAN": 4.26, "HSE06": 4.15, "DD-PBE0": 4.21, "HISS": 4.6}}, {"charge": "−1", "starting_structures": "71, of which 34 gave electrons to the conduction band, 5 went to another place or bonding and 3 trapped their charge elsewhere in the film", "hydrogen_is": "H on metal", "hydrogen": [{"nearest_O_Å": 2.446, "its_metals": "Ga at 1.61 Å (4 O), In at 1.98 Å (5 O)", "Bader_charge_e": -0.48}], "trapped_electrons": {"of_the_highest_filled_level": "In with 4 O has 28% (and gains 0.88 e), Zn with 4 O has 12% (and gains 0.24 e)", "closest_of_those_metals": "In–Zn at 2.67 Å, against 3.08 in the perfect film"}, "from_the_chosen_site_Å": 1.14, "film's_change": {"furthest_move": "O by 0.85 Å", "move_over_0.5_Å": "1 O and 1 Zn", "bonds_broken": "1 In–O and 1 Zn–O", "bonds_made": "1 Ga–O and 1 Zn–O"}, "atoms_within_3.5_Å_xyz": "H 0.00 0.00 0.00; Ga 0.64 1.30 -0.70; In -0.66 -1.28 -1.36; O 1.22 1.79 1.14; O -0.07 0.62 -2.42; O -0.87 -2.32 0.49; In -1.98 -0.55 1.74; O 2.38 0.70 -1.30; O 1.38 -2.28 -1.23; O -2.57 -0.42 -1.71; Ga 2.84 -1.14 -1.00; O 0.05 3.10 -0.93; Zn -3.16 0.96 -0.12; O 3.12 -0.92 0.78; Zn 0.89 -3.25 0.45; O -0.55 -0.24 3.39; Zn 0.56 1.44 3.10", "H's_wavenumbers_cm⁻¹": [1756, 1179, 496], "trapped_electrons'_Kohn–Sham_level_eV": {"r²SCAN": 0.0, "HSE06": -0.55, "DD-PBE0": -1.38, "HISS": -1.0, "HSE06, relaxed": -0.67}, "formation_energy_eV": {"r²SCAN": 4.56, "HSE06": 4.2, "DD-PBE0": 3.86, "HISS": 4.32, "HSE06, relaxed": 4.15}, "of_which_the_images'_correction_in_r²SCAN_eV": 0.1, "to_add_for_a_free_energy_eV": {"for its H, against 0.05 bar of H₂": {"100 °C": 0.33}, "note": "Those two gases can't be in equilibrium together. In H₂, water sets a far lower potential for O, which wasn't calculated."}}], "level_(+1/−1)_from_the_conduction_edge_eV": {"r²SCAN": 0.64, "HSE06": 0.4, "DD-PBE0": 0.01, "HISS": 0.12, "HSE06, relaxed": 0.36}, "stable_charge_at_the_conduction_edge,_before_any_hop": {"r²SCAN": "+1", "HSE06": "+1", "DD-PBE0": "+1", "HISS": "+1", "HSE06, relaxed": "+1"}, "those_methods_agree_on_it": true, "formation_energy_of_this_site's_vacancy_with_no_H,_before_any_settling_elsewhere,_by_charge_eV": {"+2": {"r²SCAN": 3.65, "HSE06": 3.86, "DD-PBE0": 4.7, "HISS": 4.91, "HSE06, relaxed": 3.92}, "0": {"r²SCAN": 3.95, "HSE06": 3.76, "DD-PBE0": 3.83, "HISS": 4.26, "HSE06, relaxed": 3.75}}, "energy_of_filling_it_from_H₂,_for_each_H,_with_electrons_at_the_conduction_edge_eV": {"from charge 0 to +1": {"r²SCAN": -0.66, "HSE06": -0.36, "DD-PBE0": 0.01, "HISS": -0.19, "HSE06, relaxed": -0.32}, "from charge +2 to +1": {"r²SCAN": -0.35, "HSE06": -0.47, "DD-PBE0": -0.87, "HISS": -0.84, "HSE06, relaxed": -0.49}}, "notes": ["At charge 0, in relaxed HSE06, the electrons lie in the conduction band, so there is no value.", "At charge 0, in r²SCAN, the highest filled level lies over the conduction edge or within 0.6 eV of it, so in a larger cell the band may take its electrons.", "At charge 0, the program warns of gap_may_close in relaxed HSE06.", "At charge 0, relaxing in HSE06 led to another structure, with a move of 0.7 Å, so that has no value.", "At charge −1, in r²SCAN, the highest filled level lies over the conduction edge or within 0.3 eV of it, so in a larger cell the band may take its electrons."], "note_on_the_runs": "A run of rough relaxations has up to four, with the time of all and the steps of the longest.", "run_times": ["rough r²SCAN relaxations of a search, in our DFT code, 58 runs (168 atoms): 65 to 1,676 s each on 4 vCPUs (AMD EPYC, AMD EPYC 9755, Intel Xeon).", "relaxations with a learned potential, and not DFT, 2 runs (168 atoms): 6 to 7 s each on one shared H100.", "rough r²SCAN relaxations of a search, in our DFT code, 2 runs (168 atoms): 53 to 59 s each on 8 vCPUs (AMD EPYC).", "r²SCAN relaxation and single point, in our DFT code, 6 runs (168 atoms): 148 to 749 s each on 8 vCPUs (AMD EPYC, AMD EPYC 9755, Intel Xeon).", "single points in HSE06, DD-PBE0, HISS, with the search for lower states, in our DFT code, 4 runs (168 atoms): 38 to 93 s each on one H100.", "HSE06 relaxation and single point, in our DFT code, 3 runs (168 atoms): 23 to 65 s each on one H100.", "r²SCAN force constants by finite differences, in our DFT code, 3 runs (168 atoms): 171 to 349 s each on 8 vCPUs (AMD EPYC, AMD EPYC 9755).", "the molecule O₂ in each method, in our DFT code (2 atoms): 231 s on 8 vCPUs (AMD EPYC).", "the molecule H₂ in each method, in our DFT code (2 atoms): 114 s on 8 vCPUs (AMD EPYC).", "HSE06 relaxation and single point, in our DFT code (168 atoms): 28 s on one H200.", "single points in r²SCAN, HSE06, DD-PBE0, HISS, with the search for lower states, in our DFT code (168 atoms): 114 s on one H200.", "single points in HSE06, with the search for lower states, in our DFT code (168 atoms): 34 s on one H200."]}